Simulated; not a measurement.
{"formula": "Ca2AgSn2", "space_group": "C2/m", "property": "electric field gradients and quadrupole couplings", "method": {"name": "r²SCAN", "program": "dft", "known_error": "In our tests on 74 crystals, 83 quadrupole couplings of various elements lay typically 10% from the measured ones, and within 25% four times in five, though small ones can be far off."}, "notes": ["The gradients are for atoms at rest. Vzz is the tensor's principal value of largest size. A coupling is the size of eQVzz/h, for the isotope's tabulated quadrupole moment Q (Stone, IAEA, INDC(NDS)-0833, 2021). A site's number counts its element's sites in the structure's order.", "Spin–orbit coupling is left out, which can move the gradients at and beside Sn. In our tests it moved some heavy elements' by next to nothing, and Bi's in Bi₂Se₃ by over half."], "caution": "Some of these results are doubtful; see the notes after them.", "structure": {"cell": {"a": 11.369, "b": 4.74, "c": 11.274, "beta": 117.15}, "sites": [["Ca", "4i", 0.016, 0, 0.3334], ["Ca", "4i", 0.1821, 0, 0.1056], ["Ag", "4i", 0.2785, 0, 0.6554], ["Sn", "4i", 0.358, 0, 0.434], ["Sn", "4i", 0.475, 0, 0.1161]], "relaxed_in": "r²SCAN", "starting_structure": "a calculated one from the Alexandria database"}, "values": {"sites": {"Ca1": {"Vzz_1e21_V_per_m2": 1.1, "asymmetry": 0.23, "Vzz_axis": "at 54° to its shortest bond (to Ag)", "isotope": "43Ca", "quadrupole_coupling_size_MHz": 1.08, "highest_NQR_line_MHz": 0.231}, "Ca2": {"Vzz_1e21_V_per_m2": 0.89, "asymmetry": 0.42, "Vzz_axis": "along b", "isotope": "43Ca", "quadrupole_coupling_size_MHz": 0.88, "highest_NQR_line_MHz": 0.185}, "Ag": {"Vzz_1e21_V_per_m2": 6.06, "asymmetry": 0.49}, "Sn1": {"Vzz_1e21_V_per_m2": 12.8, "asymmetry": 0.4}, "Sn2": {"Vzz_1e21_V_per_m2": 12.7, "asymmetry": 0.25}}}, "ground_state": {"method": "r²SCAN", "program": "dft", "energy_above_hull_meV_per_atom": 10, "magnetic_order": "none"}, "notes_on_the_results": {"notes": ["At Ag, Sn1 and Sn2, a coarser mesh of k-points may change the gradient by up to a quarter, or by 0.04 × 10²¹ V/m² where it is small."]}, "run_times": {"this_property": ["r²SCAN single point with electric field gradients, 2 runs (10 atoms): 21 s (810 k-points) and 45 s (1,512 k-points) on 16 vCPUs (AMD EPYC)."]}}